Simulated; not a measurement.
{"title": "SiH₂CH₃* + H* → SiH₂* + CH₄(g), at two bonded surface atoms (Ge–SiH₂CH₃ and Ge–H) on otherwise H-covered Ge(110)", "sort": "elimination from an adsorbed fragment", "process": "epitaxy on Ge from the vapour, or its doping, pretreatment or contamination", "equation": "SiH₂CH₃* + H* → SiH₂* + CH₄(g)", "surface": "H-covered Ge(110): unreconstructed. Each dangling bond bears H, except at the reacting site. The site is two bonded surface atoms (Ge and Ge), of which the first bears SiH₂CH₃ and the second H. In the equation, * marks a group on the surface.", "series": [{"series": "elimination from an adsorbed fragment, as the reaction changes (crystal: Ge; face: (110); cover of the other sites: H; site: two bonded surface atoms)", "what_changes": "the reaction", "here": "SiH₂CH₃* + H* → SiH₂* + CH₄(g), at two bonded surface atoms (Ge–SiH₂CH₃ and Ge–H)"}, {"series": "elimination from an adsorbed fragment, as the crystal changes (reaction: SiH₂CH₃* + H* → SiH₂* + CH₄(g); face: (110); cover of the other sites: H; site: two bonded surface atoms)", "what_changes": "the crystal", "here": "Ge, at two bonded surface atoms (Ge–SiH₂CH₃ and Ge–H)"}, {"series": "elimination from an adsorbed fragment, as the face changes (reaction: SiH₂CH₃* + H* → SiH₂* + CH₄(g); crystal: Ge; cover of the other sites: H)", "what_changes": "the face", "here": "(110), at two bonded surface atoms (Ge–SiH₂CH₃ and Ge–H)"}], "method": {"slab": "The slab has 5 atomic layers, and was built at the bulk's r²SCAN+rVV10 lattice constants. Its lowest layer is held, as is the underside's ending of H. The top's reconstruction and cover were chosen, and weren't tested against others. For this record DFT relaxed all but the 24 held atoms of the slab's 90 (Ge₆₀SiCH₂₈), in a periodic cell of 12.00 by 11.31 Å at 90° (1.36 nm²) that is 27.5 Å high.", "dft": "Plane-wave PAW DFT in our DFT code, with a cutoff of 510 eV (around which the plane waves fade out), a 2×2 mesh of k-points shifted from Γ by 0.5 and 0.5 of a step, Gaussian smearing of 0.02 eV and a dipole correction. Each gas is one molecule in a box, at the same cutoff. Structures were converged on r²SCAN+rVV10's own forces, to 0.03 eV/Å unless a doubt says otherwise, by our optimiser, in which a learned potential only chooses the next point. Each energy is then a single point with a search for lower electronic states, magnetic ones included. The values in HSE06-D3(BJ), rev-vdW-DF2 and RPBE are such single points on r²SCAN+rVV10's structures, and not those methods' own minima or saddles. RPBE has no dispersion term, so can put a state that dispersion binds, as it does a large adsorbed molecule, far too high.", "search": "Paths were searched with the potential PET-MAD (PET-MAD-S 1.6, learned from r²SCAN without spin), with D3(BJ) added. From 2 choices of reacting atoms it relaxed 96 poses with the bonds half made, tried to climb from 5 of them to saddles, and drove the bonds from 10 other starts, and found 8 paths, repeats included. The choices were of these sorts: the group's CH₃ leaves with the other site's H; the group's CH₃ leaves with the other site's H, and its Si atom bonds to that site. One of the lowest paths was then tried in DFT. Each saddle has a negative curvature in DFT, and was followed down on both sides. A lower path, or another reaction altogether, may exist.", "zero_point_terms": "They are harmonic, from the vibrations of 15 atoms at and around the reacting bonds, with all the others held. Each is for r²SCAN+rVV10's own states, and needn't suit a method whose value is between others."}, "known_errors": ["This sort of step hasn't been checked against measurements. Where 17 of our saddles' energies from the gas were set against experiments, mostly for small molecules on silicon and metals, r²SCAN+rVV10 was off by 0.38 eV on average (70% of their mean size), and too low in 16. On the same structures the error was 0.30 eV (55%) in rev-vdW-DF2, 0.28 eV (51%) in RPBE.", "In 94 random steps of this kind, a second search with two to four times the tries found a path more than 0.1 eV lower, or one with no barrier, in 6, where barriers averaged 1.0 eV. Six slower ones hadn't ended, and neither search can find a mechanism that wasn't among its routes.", "On our structures, mostly of non-metals, VASP's single points repeated 133 of r²SCAN+rVV10's barriers to 0.008 eV on average (1% of their mean size), and 159 reaction energies to 0.012 eV (1%). A finer k-mesh moved such values by under 0.01 eV on average (under 1%), and by 0.17 eV at most.", "Energies are electronic ones, extrapolated to no smearing, with no zero-point, thermal or entropy terms and no spin–orbit coupling. They hold for this slab and coverage, and the slab's size wasn't varied for this case."], "doubts": ["Some of these results are doubtful; see the notes after them."], "reacting_bonds": {"site_and_mechanism": "the group's CH₃ leaves with the other site's H", "bonds_to_form": ["C85–H83"], "bonds_to_break": ["Si84–C85", "Ge4–H83"]}, "outcome": "One saddle was found on the path.", "values": [{"quantity": "barrier", "definition": "The energy of the saddle less that of the path's start. In RPBE, another of the path's saddles or minima gives a larger value, which is the one given.", "eV": {"r²SCAN+rVV10": 2.55, "HSE06-D3(BJ)": 2.57, "rev-vdW-DF2": 2.34, "RPBE": 2.42}, "agreement": "The slab's 3 methods with dispersion span 0.23 eV, or 9% of r²SCAN+rVV10's value.", "zero_point_term_to_add_eV": {"r²SCAN+rVV10": -0.09}}, {"quantity": "reverse barrier, with further reactions", "definition": "The energy of the saddle less that of the path's end. It isn't that of the equation as written, since other bonds have changed too (in the path's end, H81–Si84 formed).", "eV": {"r²SCAN+rVV10": 1.23, "HSE06-D3(BJ)": 1.23, "rev-vdW-DF2": 1.48, "RPBE": 1.59}, "agreement": "The slab's 3 methods with dispersion span 0.25 eV, or 20% of r²SCAN+rVV10's value.", "zero_point_term_to_add_eV": {"r²SCAN+rVV10": -0.09}}, {"quantity": "reaction energy, with further reactions", "definition": "The energy of the products apart less that of the surface before the step. It's negative where the step releases energy. The surface after was relaxed from this path's end, and may not be in its lowest form. It isn't that of the equation as written, since other bonds have changed too (in the surface after the step, H81–Si84 formed).", "eV": {"r²SCAN+rVV10": 1.42, "HSE06-D3(BJ)": 1.46, "rev-vdW-DF2": 0.95, "RPBE": 0.76}, "agreement": "The slab's 3 methods with dispersion agree on the sign, and span 0.51 eV, or 36% of r²SCAN+rVV10's value. RPBE, without dispersion, has the same sign as r²SCAN+rVV10.", "zero_point_term_to_add_eV": {"r²SCAN+rVV10": -0.02}}, {"quantity": "reaction energy to the lowest product found", "definition": "The same equation's energy, to the lowest product of a separate search over sites and conformers, which a learned potential proposed and DFT relaxed. No path to that product was calculated. This case's series take this value. Its route or site, before it relaxed: the group's CH₃ leaves with the other site's H, and its Si atom bonds to that site. In it Ge4 is bonded to Si84, Ge16, Ge7 and Ge8; Si84 is bonded to H89, H90, Ge8 and Ge4.", "eV": {"r²SCAN+rVV10": 1.33, "HSE06-D3(BJ)": 1.43, "rev-vdW-DF2": 1.26, "RPBE": 0.97}, "agreement": "The slab's 3 methods with dispersion agree on the sign, and span 0.17 eV, or 13% of r²SCAN+rVV10's value. RPBE, without dispersion, has the same sign as r²SCAN+rVV10."}, {"quantity": "reaction energy before anything leaves, with further reactions", "definition": "The energy of the path's end less that of the surface before the step. It isn't that of the equation as written, since other bonds have changed too (in the path's end, H81–Si84 formed).", "eV": {"r²SCAN+rVV10": 1.3, "HSE06-D3(BJ)": 1.32, "rev-vdW-DF2": 0.85, "RPBE": 0.84}, "agreement": "The slab's 3 methods with dispersion agree on the sign, and span 0.47 eV, or 36% of r²SCAN+rVV10's value. RPBE, without dispersion, has the same sign as r²SCAN+rVV10.", "zero_point_term_to_add_eV": {"r²SCAN+rVV10": 0.01}}, {"quantity": "desorption energy of what leaves, with further reactions", "definition": "The energy of the products apart less that of the path's end. It includes the surface's relaxation afterwards, and no barrier to it was searched for. It isn't that of the equation as written, since other bonds have changed too (in the surface after the step, H81–Si84 formed; in the path's end, H81–Si84 formed).", "eV": {"r²SCAN+rVV10": 0.12, "HSE06-D3(BJ)": 0.14, "rev-vdW-DF2": 0.1, "RPBE": -0.08}, "agreement": "The slab's 3 methods with dispersion agree on the sign, and span 0.04 eV, or 33% of r²SCAN+rVV10's value. RPBE, without dispersion, has the opposite sign to r²SCAN+rVV10.", "zero_point_term_to_add_eV": {"r²SCAN+rVV10": -0.03}}], "rate_constants": {"about": "log₁₀ of rates in s⁻¹ over one saddle at one site, by harmonic transition-state theory. Each takes its method's energies, and r²SCAN+rVV10's quantum vibrations of the atoms that the zero-point terms cover, with those under 50 cm⁻¹ raised to that. The spread is that of the methods with dispersion. It isn't the whole error, since tunnelling, other paths, anharmonic motion and the other atoms' entropy are left out. None is given where a barrier is too low for the theory, or from a molecule that the method binds by under 3kT. They haven't been checked against measurements, and aren't rates of growth or etching.", "tables": [{"of": "From the path's start over the saddle.", "rates": [{"celsius": 300, "log10_per_second": {"r²SCAN+rVV10": -8.7, "HSE06-D3(BJ)": -8.8, "rev-vdW-DF2": -6.8, "RPBE": -7.5}, "spread_in_decades": 2.0}, {"celsius": 400, "log10_per_second": {"r²SCAN+rVV10": -5.4, "HSE06-D3(BJ)": -5.5, "rev-vdW-DF2": -3.8, "RPBE": -4.4}, "spread_in_decades": 1.7}, {"celsius": 500, "log10_per_second": {"r²SCAN+rVV10": -3.0, "HSE06-D3(BJ)": -3.1, "rev-vdW-DF2": -1.6, "RPBE": -2.1}, "spread_in_decades": 1.5}]}]}, "states": {"about": "All of these are r²SCAN+rVV10's, unless a key names another method. An atom's number is its place in the cell, and a bonded neighbour is any atom within about 1.3 times the sum of the covalent radii, which at a saddle can be a mere contact. Energies count from the surface before the step, with any arriving gas far away. An imaginary wavenumber is from DFT's curvature along a direction that the optimiser's model gave, so its size is a lower limit. Stiff vibrations are the harmonic ones above 1300 cm⁻¹, of the atoms around the reacting bonds alone. Bader's charges are left out where their basins were doubtful, and on a slab with covalent bonds between like atoms, where their signs can mislead. Löwdin's are on another scale, and are too positive by the electrons that their orbitals miss, as their mean shows. A slab's gap and edges are those of the whole thin slab at its k-points, surface states and underside included, so they aren't the material's own. Those points omit Γ, so they can overstate even the slab's gap, and serve only to compare states. Where a molecule has no bound empty level, its LUMO is a state of its box. The dipole is the whole cell's, and is positive where its positive end is on top.", "in_order": [{"state": "the surface before the step", "is": "a minimum", "energy_eV": 0.0, "lengths_Å": {"C85–H83": 3.51, "Si84–C85": 1.87, "Ge4–H83": 1.54}, "bonded_neighbours_Å": {"Ge4": "H83 1.54, Ge16 2.43, Ge7 2.44, Ge8 2.44", "H83": "Ge4 1.54", "Si84": "H89 1.49, H90 1.49, C85 1.87, Ge8 2.39", "C85": "H88 1.09, H87 1.09, H86 1.09, Si84 1.87"}, "loewdin_charges_e": {"Ge4": 0.08, "H83": -0.04, "Si84": 0.63, "C85": -0.75, "mean of all atoms": 0.03}, "gap_eV": {"r²SCAN+rVV10": 2.11, "HSE06-D3(BJ)": 2.46}, "band_edges_from_the_vacuum_eV": {"r²SCAN+rVV10": {"highest_filled": -4.78, "lowest_empty": -2.67}, "HSE06-D3(BJ)": {"highest_filled": -4.96, "lowest_empty": -2.5}}, "dipole_e_Å": 0.14}, {"state": "the path's start", "is": "a minimum", "energy_eV": -0.02, "lengths_Å": {"C85–H83": 3.37, "Si84–C85": 1.87, "Ge4–H83": 1.54}, "bonded_neighbours_Å": {"Ge4": "H83 1.54, Ge16 2.43, Ge7 2.44, Ge8 2.44", "H83": "Ge4 1.54", "Si84": "H90 1.49, H89 1.49, C85 1.87, Ge8 2.39", "C85": "H87 1.09, H88 1.09, H86 1.09, Si84 1.87"}, "loewdin_charges_e": {"Ge4": 0.08, "H83": -0.03, "Si84": 0.62, "C85": -0.75, "mean of all atoms": 0.03}, "gap_eV": {"r²SCAN+rVV10": 2.1, "HSE06-D3(BJ)": 2.46}, "dipole_e_Å": 0.14}, {"state": "the saddle", "is": "a saddle", "energy_eV": 2.53, "lengths_Å": {"C85–H83": 1.27, "Si84–C85": 2.13, "Ge4–H83": 2.03}, "angles_deg": {"Si84–C85–H83": 73, "Ge4–H83–C85": 173}, "imaginary_wavenumber_per_cm": 754, "bonded_neighbours_Å": {"Ge4": "Ge16 2.46, Ge7 2.47, Ge8 2.47", "H83": "C85 1.27", "Si84": "H90 1.48, H89 1.49, C85 2.13, Ge8 2.37", "C85": "H88 1.09, H87 1.09, H86 1.11, H83 1.27, Si84 2.13"}, "loewdin_charges_e": {"Ge4": -0.2, "H83": 0.2, "Si84": 0.61, "C85": -0.69, "mean of all atoms": 0.03}, "gap_eV": {"r²SCAN+rVV10": 1.94, "HSE06-D3(BJ)": 2.32}, "dipole_e_Å": 0.55}, {"state": "the path's end", "is": "a minimum", "energy_eV": 1.3, "lengths_Å": {"C85–H83": 1.09, "Si84–C85": 3.62, "Ge4–H83": 3.43}, "bonded_neighbours_Å": {"Ge4": "Ge7 2.49, Ge16 2.52, Ge8 2.53", "H83": "C85 1.09", "Si84": "H90 1.48, H89 1.49, H81 1.56, Ge8 2.40", "C85": "H87 1.09, H86 1.09, H83 1.09, H88 1.09"}, "loewdin_charges_e": {"Ge4": -0.11, "H83": 0.2, "Si84": 0.44, "C85": -0.64, "mean of all atoms": 0.03}, "gap_eV": {"r²SCAN+rVV10": 0.77, "HSE06-D3(BJ)": 1.06}, "dipole_e_Å": 0.01, "other_bonds_since_the_reactants": "H81–Si84 formed, and Ge11–H81 parted"}, {"state": "the surface after the step", "is": "a minimum", "stiff_vibrations_per_cm": [1700, 2006, 2197, 2217], "bonded_neighbours_Å": {"Ge4": "Ge7 2.49, Ge16 2.52, Ge8 2.53", "Si84": "H90 1.48, H89 1.49, H81 1.55, Ge8 2.39"}, "loewdin_charges_e": {"Ge4": -0.11, "Si84": 0.45, "mean of all atoms": 0.03}, "gap_eV": {"r²SCAN+rVV10": 0.76, "HSE06-D3(BJ)": 1.04}, "band_edges_from_the_vacuum_eV": {"r²SCAN+rVV10": {"highest_filled": -4.92, "lowest_empty": -4.16}, "HSE06-D3(BJ)": {"highest_filled": -5.05, "lowest_empty": -4.0}}, "dipole_e_Å": -0.03, "other_bonds_since_the_reactants": "H81–Si84 formed, and Ge11–H81 parted"}, {"state": "the leaving gas", "is": "a molecule of CH₄", "lengths_Å": {"C85–H83": 1.09}, "bonded_neighbours_Å": {"H83": "C85 1.09", "C85": "H86 1.09, H87 1.09, H88 1.09, H83 1.09"}, "loewdin_charges_e": {"H83": 0.21, "C85": -0.65, "mean of all atoms": 0.04}, "homo_lumo_gap_eV": {"r²SCAN+rVV10": 9.74, "HSE06-D3(BJ)": 10.18}}]}, "structures": {"about": "Positions in Å of the reacting groups and the atoms that hold them, with the vacuum along +z. The slab is periodic in its plane, so two bonded atoms may be printed a cell apart. The minima and saddles are r²SCAN+rVV10's.", "the path's start": "Ge4 2.02 4.26 15.18; Ge7 0.01 5.63 15.19; Ge8 4.01 5.67 15.25; Ge16 2.00 2.83 13.21; H81 6.03 9.02 16.44; H83 2.00 3.35 16.43; Si84 4.18 6.65 17.42; C85 3.30 5.54 18.64; H86 3.46 5.89 19.66; H87 2.23 5.52 18.45; H88 3.68 4.51 18.58; H89 5.64 6.72 17.75; H90 3.64 8.03 17.49", "the saddle": "Ge4 1.98 4.04 15.43; Ge7 0.08 5.59 15.19; Ge8 3.91 5.54 15.02; Ge16 1.99 2.84 13.29; H81 5.99 9.01 16.44; H83 2.84 4.36 17.24; Si84 3.77 6.28 17.26; C85 3.48 4.47 18.34; H86 3.86 5.20 19.07; H87 2.62 4.05 18.87; H88 4.26 3.72 18.20; H89 4.92 6.84 18.03; H90 2.54 6.96 17.73", "the path's end": "Ge4 2.04 4.05 15.67; Ge7 0.13 5.59 15.24; Ge8 3.95 5.66 15.25; Ge16 2.00 2.98 13.39; H81 5.40 8.39 16.22; H83 2.17 5.70 18.68; Si84 4.64 7.22 16.93; C85 2.87 5.13 19.28; H86 3.35 5.78 20.01; H87 2.33 4.34 19.80; H88 3.62 4.67 18.64; H89 5.65 6.66 17.86; H90 3.59 7.90 17.72"}, "notes_on_the_results": {"doubts": ["By the path's end, H81–Si84 formed, and Ge11–H81 parted too. The equation doesn't show that, and the energies include it."]}, "run_times": ["relaxations with the learned potential PET-MAD and D3(BJ) (90 atoms): 25 s on 8 vCPUs (AMD EPYC).", "search for the step's paths with the learned potential PET-MAD and D3(BJ) (90 atoms): 1,794 s on 16 vCPUs (AMD EPYC).", "r²SCAN+rVV10 relaxation in our DFT code, with the learned potential PET-MAD choosing the steps, 3 runs (85 to 90 atoms): 64 to 244 s each on 16 vCPUs (AMD EPYC, Intel Xeon).", "r²SCAN+rVV10 single point in our DFT code, with a search for lower electronic states, 7 runs (85 to 90 atoms): 115 to 457 s each on 16 vCPUs (AMD EPYC, Intel Xeon).", "r²SCAN+rVV10 search for saddles and their ends in our DFT code, with the learned potential PET-MAD choosing the steps (90 atoms): 3,179 s on 16 vCPUs (Intel Xeon).", "r²SCAN+rVV10 relaxation of a molecule in our DFT code, with the learned potential PET-MAD choosing the steps (5 atoms): 36 s on 8 vCPUs (Intel Xeon).", "r²SCAN+rVV10 single point of a molecule in our DFT code, with a search for lower electronic states (5 atoms): 27 s on 8 vCPUs (Intel Xeon).", "rev-vdW-DF2 single point of a molecule in our DFT code, with a search for lower electronic states (5 atoms): 12 s on 8 vCPUs (AMD EPYC 9755).", "RPBE single point of a molecule in our DFT code, with a search for lower electronic states (5 atoms): 10 s on 8 vCPUs (Intel Xeon).", "HSE06-D3(BJ) single point of a molecule in our DFT code, with a search for lower electronic states (5 atoms): 12 s on 8 vCPUs (AMD EPYC 9755).", "rev-vdW-DF2 single point in our DFT code, with a search for lower electronic states, 2 runs (85 to 90 atoms): 151 to 152 s each on 16 vCPUs (AMD EPYC, Intel Xeon).", "RPBE single point in our DFT code, with a search for lower electronic states, 2 runs (85 to 90 atoms): 109 to 294 s each on 16 vCPUs (AMD EPYC, Intel Xeon).", "HSE06-D3(BJ) single point in our DFT code, with a search for lower electronic states (90 atoms): 26 s on one H200.", "rev-vdW-DF2 single points on 4 structures in our DFT code, with a search for lower electronic states (90 atoms): 1,275 s on 16 vCPUs (Intel Xeon).", "RPBE single points on 4 structures in our DFT code, with a search for lower electronic states (90 atoms): 1,515 s on 16 vCPUs (Intel Xeon).", "HSE06-D3(BJ) single points on 4 structures in our DFT code, with a search for lower electronic states (90 atoms): 96 s on one H100.", "r²SCAN+rVV10 force constants by finite differences in our DFT code, 5 runs (85 to 90 atoms): 1,272 to 2,583 s each on 16 vCPUs (AMD EPYC, Intel Xeon).", "r²SCAN+rVV10 force constants by finite differences in our DFT code (5 atoms): 73 s on 8 vCPUs (AMD EPYC 9755).", "search for the lowest product with the learned potential PET-MAD and D3(BJ) (90 atoms): 288 s on 16 vCPUs (AMD EPYC).", "HSE06-D3(BJ) single point in our DFT code, with a search for lower electronic states (85 atoms): 27 s on one H100.", "ωB97M-V single point in our DFT code, with a search for lower electronic states (85 atoms): 66 s on one H100."]}